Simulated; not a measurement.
{"formula": "Na6(SO4)2ClF", "space_group": "Fm-3m", "property": "phonon spectrum", "method": {"name": "harmonic phonons by finite displacements in r²SCAN", "program": "The DFT code for the forces and phonopy 4.13 for the interpolation, with our own scripts for the force constants and sums", "known_error": "In our tests of r²SCAN on insulators without moments, the highest optical frequency at Γ, without any longitudinal shift, was typically 1.3% from the measured one (91 crystals) and the entropy at 298 K 1.2% (62), with nine in ten within about 6 and 4%, but one soft polar mode was 30% too low."}, "notes": ["The force constants are from frozen waves at 3 distinct wavevectors, on a superlattice that is at least 14 Å across.", "The LO–TO splitting is from Born charges and ε∞ found by perturbation theory with r²SCAN.", "The optical frequencies at Γ are without the shift of the longitudinal modes.", "The sums over the modes are given whether or not the crystal survives to each temperature, and leave out anharmonicity and thermal expansion.", "An instability between the calculated wavevectors could be missed, as could a weak one to a uniform strain.", "The Debye temperature is that of a Debye spectrum with the same mean frequency, and can lie far from the usual one, which rests on the sound waves.", "The dispersion's lines are in the reciprocal axes of the conventional cell, and run from Γ up to the wave that doubles the primitive cell. A point with * is interpolated, which is least sure for the lowest branches, and can make a real mode imaginary. At ζ = 0 the longitudinal modes have their shift for that direction.", "The remaining notes are on the crystal's structure and ground state.", "The gap in r²SCAN is typically 20 to 30% too narrow, by our tests."], "values": {"has_imaginary_modes": false, "highest_frequency_cm-1": 1196, "optical_frequencies_at_gamma_cm-1": [49, 49, 49, 129, 129, 129, 136, 136, 136, 138, 138, 138, 175, 175, 175, 189, 189, 189, 190, 190, 190, 205, 205, 215, 215, 215, 218, 218, 218, 298, 328, 328, 328, 447, 447, 466, 466, 614, 614, 614, 622, 622, 622, 990, 993, 1119, 1119, 1119, 1129, 1129, 1129], "highest_longitudinal_frequency_at_gamma_cm-1": 1186, "frequencies_at_zone_boundary_cm-1": {"L": [61, 80, 80, 93, 93, 123, 126, 126, 126, 126, 132, 134, 145, 158, 158, 162, 162, 164, 164, 176, 190, 190, 190, 190, 205, 205, 210, 210, 219, 219, 231, 241, 284, 328, 328, 351, 457, 457, 457, 457, 618, 618, 618, 618, 619, 627, 992, 992, 1114, 1114, 1122, 1135, 1135, 1180], "X": [87, 87, 96, 96, 110, 118, 118, 120, 126, 135, 135, 137, 148, 148, 159, 159, 164, 164, 167, 170, 171, 171, 196, 196, 196, 196, 215, 215, 215, 234, 245, 246, 279, 331, 331, 336, 449, 460, 462, 464, 611, 613, 613, 623, 623, 629, 992, 992, 1096, 1110, 1110, 1141, 1141, 1196]}, "dispersion_cm-1": {"(ζ, 0, 0)": {"ζ = 0": [0, 0, 0, 49, 49, 49, 129, 129, 129, 136, 136, 136, 138, 138, 138, 175, 175, 175, 189, 189, 190, 190, 190, 205, 205, 207, 215, 215, 215, 218, 218, 260, 298, 328, 328, 355, 447, 447, 466, 466, 614, 614, 622, 622, 622, 625, 990, 993, 1119, 1119, 1119, 1129, 1129, 1186], "ζ = 1/2*": [54, 54, 74, 74, 77, 92, 124, 124, 132, 134, 134, 138, 142, 142, 142, 162, 175, 175, 180, 180, 180, 191, 191, 193, 207, 207, 211, 217, 217, 222, 226, 253, 290, 330, 330, 347, 448, 453, 464, 465, 613, 613, 617, 623, 623, 627, 991, 993, 1108, 1114, 1114, 1137, 1137, 1191], "ζ = 1": [87, 87, 96, 96, 110, 118, 118, 120, 126, 135, 135, 137, 148, 148, 159, 159, 164, 164, 167, 170, 171, 171, 196, 196, 196, 196, 215, 215, 215, 234, 245, 246, 279, 331, 331, 336, 449, 460, 462, 464, 611, 613, 613, 623, 623, 629, 992, 992, 1096, 1110, 1110, 1141, 1141, 1196]}, "(ζ, ζ, 0)": {"ζ = 0": [0, 0, 0, 49, 49, 49, 129, 129, 129, 136, 136, 136, 138, 138, 138, 175, 175, 175, 189, 189, 190, 190, 190, 205, 205, 207, 215, 215, 215, 218, 218, 260, 298, 328, 328, 355, 447, 447, 466, 466, 614, 614, 622, 622, 622, 625, 990, 993, 1119, 1119, 1119, 1129, 1129, 1186], "ζ = 1/2*": [71, 76, 77, 92, 101, 119, 121, 122, 124, 127, 131, 138, 140, 147, 151, 166, 170, 170, 171, 181, 182, 182, 190, 193, 205, 207, 207, 209, 219, 228, 231, 243, 285, 329, 331, 347, 452, 456, 457, 463, 611, 617, 619, 620, 620, 630, 991, 992, 1103, 1114, 1131, 1133, 1136, 1184], "ζ = 1": [87, 87, 96, 96, 110, 118, 118, 120, 126, 135, 135, 137, 148, 148, 159, 159, 164, 164, 167, 170, 171, 171, 196, 196, 196, 196, 215, 215, 215, 234, 245, 246, 279, 331, 331, 336, 449, 460, 462, 464, 611, 613, 613, 623, 623, 629, 992, 992, 1096, 1110, 1110, 1141, 1141, 1196]}, "(ζ, ζ, ζ)": {"ζ = 0": [0, 0, 0, 49, 49, 49, 129, 129, 129, 136, 136, 136, 138, 138, 138, 175, 175, 175, 189, 189, 190, 190, 190, 205, 205, 207, 215, 215, 215, 218, 218, 260, 298, 328, 328, 355, 447, 447, 466, 466, 614, 614, 622, 622, 622, 625, 990, 993, 1119, 1119, 1119, 1129, 1129, 1186], "ζ = 1/4*": [49, 49, 55, 75, 75, 78, 126, 126, 126, 133, 137, 137, 142, 142, 147, 170, 170, 176, 178, 178, 190, 190, 190, 207, 210, 210, 211, 211, 217, 217, 219, 249, 292, 328, 328, 353, 450, 450, 463, 463, 616, 616, 621, 621, 621, 626, 991, 993, 1116, 1116, 1121, 1133, 1133, 1183], "ζ = 1/2": [61, 80, 80, 93, 93, 123, 126, 126, 126, 126, 132, 134, 145, 158, 158, 162, 162, 164, 164, 176, 190, 190, 190, 190, 205, 205, 210, 210, 219, 219, 231, 241, 284, 328, 328, 351, 457, 457, 457, 457, 618, 618, 618, 618, 619, 627, 992, 992, 1114, 1114, 1122, 1135, 1135, 1180]}}, "density_of_states": {"bin_width_cm-1": 100, "percent_of_modes": [8, 37, 16, 6, 7, 0, 11, 0, 0, 4, 1, 11]}, "mean_frequency_cm-1": 383, "mean_frequency_by_element_cm-1": {"Na": 193, "S": 684, "Cl": 138, "O": 493, "F": 296}, "debye_temperature_of_the_mean_frequency_K": 736, "widest_gap_cm-1": 357, "branch_groups": [{"branches": 32, "range_cm-1": [0, 260], "kinetic_energy_percent": {"Na": 51, "O": 31}}, {"branches": 1, "range_cm-1": [278, 297], "kinetic_energy_percent": {"Na": 97}}, {"branches": 3, "range_cm-1": [328, 355], "kinetic_energy_percent": {"F": 75, "Na": 23}}, {"branches": 4, "range_cm-1": [447, 466], "kinetic_energy_percent": {"O": 99}}, {"branches": 6, "range_cm-1": [609, 633], "kinetic_energy_percent": {"O": 78, "S": 22}}, {"branches": 2, "range_cm-1": [990, 993], "kinetic_energy_percent": {"O": 100}}, {"branches": 5, "range_cm-1": [1096, 1148], "kinetic_energy_percent": {"O": 55, "S": 44}}, {"branches": 1, "range_cm-1": [1180, 1196], "kinetic_energy_percent": {"O": 56, "S": 44}}], "zero_point_energy_meV_per_atom": 71.3, "vibrational_free_energy_meV_per_atom": {"50 K": 71, "100 K": 69, "200 K": 57, "298 K": 38, "600 K": -57, "1000 K": -237}, "vibrational_entropy_J_per_K_mol_atoms": {"50 K": 1.6, "100 K": 6.5, "200 K": 15.6, "298 K": 22.5, "600 K": 37.0, "1000 K": 48.9}, "isochoric_heat_capacity_J_per_K_mol_atoms": {"50 K": 4.0, "100 K": 10.2, "200 K": 15.9, "298 K": 18.7, "600 K": 22.5, "1000 K": 23.9}, "isochoric_specific_heat_at_298_K_J_per_g_K": 0.876, "mean_on_site_force_constant_N_per_m": {"Na": 56, "S": 1248, "Cl": 42, "O": 356, "F": 105}, "rms_displacement_along_one_axis_at_298_K_Å": {"Na": 0.119, "S": 0.085, "Cl": 0.117, "O": 0.127, "F": 0.093}, "rms_displacement_along_one_axis_at_0_K_Å": {"Na": 0.066, "S": 0.043, "Cl": 0.061, "O": 0.067, "F": 0.059}}, "structure": {"cell": {"a": 10.037}, "sites": [["Na", "24e", 0.2782, 0, 0], ["S", "8c", 0.25, 0.25, 0.25], ["Cl", "4a", 0, 0, 0], ["O", "32f", 0.3353, 0.3353, 0.3353], ["F", "4b", 0.5, 0.5, 0.5]], "relaxed_in": "r²SCAN", "starting_structure": "a measured one from the Crystallography Open Database"}, "ground_state": {"method": "r²SCAN", "program": "dft", "energy_above_hull_meV_per_atom": 0, "magnetic_order": "none"}, "notes_on_the_results": {"notes": ["The zone's boundary is listed only where a wave doubles the cell. The softest mode there has 65% of its kinetic energy on O and 35% on Na, and moves the atoms mostly across the wavevector. O moves furthest."]}, "run_times": {"this_property": ["r²SCAN single point, 7 runs (18 atoms, 4×4×4 k-mesh): 11 to 24 s each on 4 vCPUs (AMD EPYC), summing to 2.5 min.", "r²SCAN single point, 13 runs (36 atoms, 32 k-points): 9 to 18 s each on 16 vCPUs (AMD EPYC), summing to 3.2 min.", "r²SCAN DFPT permittivity and Born charges with their ground state (18 atoms, 4×4×4 k-mesh, further k-points of its own for the field's response): 10 s on 16 vCPUs (AMD EPYC).", "phonopy, phonon spectrum and thermal properties from given force constants (18 atoms): 4 s on 4 vCPUs (Intel Xeon).", "phonopy, phonon density of states from given force constants (18 atoms): 2 s on 4 vCPUs (Intel Xeon).", "phonopy, phonon dispersion from given force constants (18 atoms): 2 s on 4 vCPUs (Intel Xeon).", "Together these used 64 vCPU-minutes."]}}